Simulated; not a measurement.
{"formula": "RbPd(SO4)2", "space_group": "P-1", "property": "magnetic ordering temperature, exchange couplings and magnons", "method": {"name": "r²SCAN fit to collinear orders' energies, with a classical Monte Carlo", "program": "The DFT code and UppASD 6.0.2", "known_error": "On insulators in our tests, it came within a quarter of the measured ordering temperature for 8 of 17, and was mostly too high."}, "notes": ["These values belong to the calculated collinear order, which may well not be the real one, and another order would have others.", "The couplings are from the energies of collinear orders, with the relaxed crystal held. 14 runs were made, in cells of up to 24 atoms. The k-meshes have 60 to 72 points.", "The model leaves out anisotropy, which can hold a collinear order against a small gain.", "The Curie–Weiss temperature is much rougher than an ordering temperature, and can have the wrong sign where couplings compete.", "A coupling's neighbours are the number of such pairs that an atom of its first site has, on average.", "With the same couplings, quantum spins S would have mean-field and Curie–Weiss temperatures (S + 1)/S times as large as these classical ones.", "The remaining notes are on the crystal's structure and ground state.", "r²SCAN can choose the wrong magnetic order, or give one to a crystal that really has none."], "caution": "Some of these results are doubtful; see the notes after them.", "values": {"curie_temperature_K": null, "mean_field_temperature_K": 61, "curie_weiss_temperature_K": 60, "model_keeps_the_order": false, "magnon_bandwidth_meV": null, "mean_spins_with_what_they_induce_μB": {"Pd": 1.0}, "chief_couplings": [{"pair": "Pd–Pd", "distance_Å": 4.19, "neighbours": 2, "J_meV": 7.7}, {"pair": "Pd–Pd", "distance_Å": 5.01, "neighbours": 2, "J_meV": 0.2}, {"pair": "Pd–Pd", "distance_Å": 5.63, "neighbours": 2, "J_meV": -0.07}, {"pair": "Pd–Pd", "distance_Å": 8.92, "neighbours": 2, "J_meV": -0.03}]}, "structure": {"cell": {"a": 4.187, "b": 5.014, "c": 8.917, "alpha": 77.16, "beta": 88.89, "gamma": 74.88}, "sites": [["Rb", "1a", 0, 0, 0], ["Pd", "1g", 0, 0.5, 0.5], ["S", "2i", 0.4562, 0.6221, 0.7343], ["O", "2i", 0.2169, 0.7323, 0.5942], ["O", "2i", 0.2383, 0.5856, 0.3108], ["O", "2i", 0.3206, 0.4573, 0.8612], ["O", "2i", 0.4582, 0.1341, 0.2348]], "relaxed_in": "r²SCAN", "starting_structure": "a calculated one from the Alexandria database"}, "ground_state": {"method": "r²SCAN", "program": "dft", "energy_above_hull_meV_per_atom": 37, "magnetic_order": "ferromagnetic", "kind_of_order_is_decided_in_this_method": false}, "notes_on_the_results": {"notes": ["They are fitted to E = −Σ J e·e over pairs of unit vectors, so a positive J favours parallel spins. There are 4 couplings, out to 8.9 Å, which take in those of longer bonds. The fit has no separate term for 2 bonds within that reach, the shortest at 7.32 Å, so their couplings are either missing or taken in by others. The fit misses the energies by 0.02 meV per spin, where those energies span 16 meV per spin.", "All of one atom's couplings add up to: Pd +15.6 meV.", "Cooled in UppASD, the model ends in another collinear order, 0.06 meV per spin below this order. That gain is 0.8% of the cooled state's energy. In that state the Pd–Pd pairs at 8.92 Å that are parallel in this order have a mean cosine of −1.00.", "In a classical Monte Carlo (UppASD) the cooled state orders at 12 K, against 61 K in mean field. Since that state isn't the collinear order that was calculated, only the mean-field figure, which is nearly the same for both, is given as a value. In one direction its order has next to no stiffness, since its layers or chains are hardly coupled or since couplings cancel, and a lone layer or chain of such spins never quite orders. So the Monte Carlo's figure is only an estimate: the temperature at which the order spreads across the finite sample that was simulated, or across one of its layers. Whether and where the real crystal orders would depend on its anisotropy and on quantum fluctuations, which are left out.", "The remaining notes are on the crystal's structure and ground state.", "The crystal lies 37 meV per atom above another structure of this formula, one from OQMD in space group P-1 too but with its atoms arranged differently.", "The magnetic order is undecided, since the lowest states are too close to rank with confidence.", "Without a U, the gap in r²SCAN of a compound with moments on an open d shell can be several times too narrow."]}, "run_times": {"this_property": ["r²SCAN single point, 14 runs (24 atoms, spin-polarised): from 14 s (63 k-points) to 27 s (60 k-points) on 16 vCPUs (Intel Xeon), summing to 4.2 min.", "UppASD, classical Heisenberg Monte Carlo temperature scan with the model's ground state (1 spin and 4 couplings per cell, supercells of some thousands of spins): 32 s on 16 vCPUs (AMD EPYC).", "Together these used 77 vCPU-minutes."]}}